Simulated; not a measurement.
{"formula": "Au4Be3", "space_group": "I4/mmm", "property": "electric field gradients and quadrupole couplings", "method": {"name": "r²SCAN", "program": "dft", "known_error": "These runs use's own PAW data, which differ from the ground state's."}, "notes": ["The gradients are for atoms at rest. Vzz is the tensor's principal value of largest size. A coupling is the size of eQVzz/h, for the isotope's tabulated quadrupole moment Q (Stone, IAEA, INDC(NDS)-0833, 2021). A site's number counts its element's sites in the structure's order.", "Spin–orbit coupling is left out, which can move the gradients at and beside Au. In our tests it moved some heavy elements' by next to nothing, and Bi's in Bi₂Se₃ by over half."], "caution": "Some of these results are doubtful; see the notes after them.", "values": {"sites": {"Au1": {"Vzz_1e21_V_per_m2": -4.45, "asymmetry": 0.0, "Vzz_axis": "along c (towards a neighbouring Be)", "isotope": "197Au", "quadrupole_coupling_size_MHz": 58.9, "highest_NQR_line_MHz": 29.5}, "Au2": {"Vzz_1e21_V_per_m2": -3.72, "asymmetry": 0.0, "Vzz_axis": "along c (towards a neighbouring Au)", "isotope": "197Au", "quadrupole_coupling_size_MHz": 49.3, "highest_NQR_line_MHz": 24.6}, "Be1": {"Vzz_1e21_V_per_m2": 0.03}, "Be2": {"Vzz_1e21_V_per_m2": -0.1, "asymmetry": 0.0, "isotope": "9Be", "quadrupole_coupling_size_MHz": 0.123, "highest_NQR_line_MHz": 0.062}}}, "structure": {"cell": {"a": 2.96, "c": 21.587}, "sites": [["Au", "4e", 0, 0, 0.1666], ["Au", "4e", 0, 0, 0.4345], ["Be", "2a", 0, 0, 0], ["Be", "4e", 0, 0, 0.2782]], "relaxed_in": "r²SCAN", "starting_structure": "a calculated one from the Alexandria database"}, "ground_state": {"method": "r²SCAN", "program": "dft", "energy_above_hull_meV_per_atom": 6, "magnetic_order": "none"}, "notes_on_the_results": {"notes": ["At Au2, a coarser mesh of k-points changes the gradient by 9%.", "By Löwdin's projections in the DFT code, Au1's d orbitals hold 9.55 electrons, and dxy + dx²−y² − (dxz + dyz)/2 − dz² is +0.03, with z along the axis of Vzz; Au2's d orbitals hold 9.62 electrons, and dxy + dx²−y² − (dxz + dyz)/2 − dz² is 0.00, with z along the axis of Vzz. These counts move charge from anions to cations, so they compare only between sites with like neighbours, and to about 0.03 electron. A positive imbalance makes Vzz more positive, but uneven p orbitals, which aren't counted, often outweigh it.", "The gradient at Au1 and Au2 is less sure than the known error says. Those of linear gold(I) were 11 to 38% too small, and those of square-planar gold(III) up to 1.9 mm/s off, most of all where the measured one is near zero.", "At Be1 and Be2, a coarser mesh of k-points may change the gradient by up to a quarter, or by 0.04 × 10²¹ V/m² where it is small.", "At Be1 the asymmetry comes out as 0.00, and 9Be's coupling and highest NQR line as 0.042 and 0.021 MHz. Only Vzz is given as a value, and it shows only that the gradient is near zero, since in a metal so small a one may be mostly the k-mesh's noise."]}, "run_times": {"this_property": ["r²SCAN single point with electric field gradients (7 atoms, 4,608 k-points): 89 s on 4 vCPUs (Intel Xeon).", "r²SCAN single point with electric field gradients on a coarser k-mesh as a check (7 atoms, 2,048 k-points): 18 s on 4 vCPUs (Intel Xeon).", "r²SCAN single point (7 atoms, 1,152 k-points): 11 s on 4 vCPUs (Intel Xeon).", "Together these used 7.9 vCPU-minutes."]}}